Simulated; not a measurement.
{"material": "amorphous Si₅₀B₃₅P₁₅ oxide", "nominal_atomic_percent": {"B": 12.07, "O": 65.52, "P": 5.17, "Si": 17.24}, "how_its_cells_were_made": "The learned potential PET-MAD-S 1.6 cooled 6 melts of about 100 atoms (starting temperature 4200 to 4500 K) at 120 K/ps, with its pressure corrected to DFT's, to 45% of their starting temperature, and then to 300 K in a few ps. VASP, in r²SCAN+rVV10 without spin, then relaxed each glass's atoms and volume at 0 K. Springs kept the hot anions from pairing. So fast a quench leaves more disorder than a real glass has, and the composition may really crystallise or unmix.", "cell": "Number 1 of 6. One cell's values scatter about the glass's.", "atoms_in_the_cell": {"B": 13, "O": 68, "P": 5, "Si": 18}, "structure": {"method": "A learned potential's quench, last relaxed in r²SCAN+rVV10 by our DFT code.", "cubic_cell_side_angstrom": 11.207, "positions_angstrom": {"B": [[4.46, 7.26, 0.68], [8.67, 4.97, 9.99], [1.22, 5.8, 3.59], [1.49, 7.57, 9.67], [9.92, 6.07, 0.37], [6.84, 4.6, 3.01], [0.42, 9.15, 5.86], [7.22, 7.94, 7.24], [7.17, 4.56, 5.44], [9.82, 8.73, 4.15], [2.19, 8.11, 0.7], [1.47, 1.87, 8.42], [10.63, 6.94, 2.65]], "O": [[2.45, 0.34, 0.21], [1.72, 2.73, 1.1], [6.07, 3.47, 2.97], [8.36, 7.07, 7.78], [10.36, 5.91, 6.77], [2.17, 9.19, 1.54], [6.27, 3.65, 5.91], [7.22, 5.12, 4.22], [7.36, 5.19, 10.29], [10.62, 9.82, 3.35], [5.22, 6.17, 0.35], [4.52, 0.82, 4.44], [1.26, 8.1, 10.91], [3.11, 7.11, 0.82], [4.15, 7.84, 9.76], [5.74, 9.75, 9.22], [8.97, 2.88, 4.07], [7.61, 7.96, 0.93], [6.03, 7.56, 8.07], [0.72, 6.97, 3.14], [9.69, 7.22, 10.82], [6.85, 10.24, 1.85], [5.05, 8.42, 1.16], [7.63, 9.29, 7.49], [9.62, 4.88, 10.97], [8.14, 4.97, 6.36], [7.19, 5.24, 1.84], [3.53, 4.54, 8.75], [0.53, 1.52, 7.5], [8.32, 9.4, 10.04], [10.71, 8.41, 5.23], [3.63, 2.47, 10.38], [6.5, 8.07, 3.34], [1.16, 5.54, 4.95], [1.17, 1.95, 9.76], [9.11, 4.89, 8.66], [0.15, 2.8, 3.27], [1.56, 8.44, 8.61], [2.76, 2.63, 3.57], [5.76, 3.6, 0.38], [0.31, 11.18, 1.52], [9.17, 0.33, 2.19], [7.1, 0.76, 3.85], [9.46, 1.91, 9.55], [7.51, 0.39, 8.9], [9.83, 9.47, 0.95], [1.73, 8.71, 6.03], [7.81, 2.55, 7.75], [2.89, 6.65, 7.23], [10.81, 3.59, 5.63], [2.59, 0.15, 2.84], [6.21, 1.04, 6.35], [6.05, 9.94, 5.09], [8.56, 9.32, 4.49], [5.28, 2.68, 8.22], [10.41, 6.07, 1.61], [1.59, 6.21, 9.48], [10.67, 1.24, 5.07], [4.53, 1.67, 1.9], [1.69, 4.86, 2.72], [3.98, 9.01, 7.55], [2.73, 2.13, 7.96], [1.29, 4.59, 7.41], [9.64, 7.64, 3.21], [7.0, 7.62, 5.88], [7.09, 1.59, 1.35], [9.32, 0.65, 7.28], [0.13, 10.36, 6.44]], "P": [[10.35, 2.65, 4.46], [4.96, 8.48, 8.7], [8.62, 1.42, 8.48], [10.26, 10.47, 2.04], [8.95, 5.74, 7.39]], "Si": [[5.84, 2.58, 1.62], [7.53, 0.41, 2.35], [0.34, 4.93, 6.16], [6.4, 5.1, 0.41], [2.24, 1.9, 10.99], [2.53, 8.23, 7.32], [5.98, 0.32, 4.93], [8.84, 8.51, 0.06], [6.48, 8.66, 1.85], [1.6, 3.26, 2.63], [3.64, 1.31, 3.21], [10.8, 0.63, 6.59], [3.82, 2.96, 8.84], [7.34, 9.99, 8.89], [6.34, 2.49, 7.04], [7.08, 8.72, 4.72], [2.35, 5.5, 8.24], [1.92, 10.76, 1.5]]}}, "density": {"method": "The volume that VASP's r²SCAN+rVV10 gave after the learned potential's quench.", "known_error": "It was 4% from the measured density (root mean square) in 45 oxide glasses and dense films.", "g_per_cm3": 2.23}, "thermal_conductivity": {"method": "Calculated by the harmonic theory of Allen and Feldman, in r²SCAN+rVV10 without spin, by our plane-wave PAW DFT code. That relaxed the cell's atoms again at its volume, to 0.003 eV/Å, and found its force constants by perturbation theory, at 500 eV and Γ. They were interpolated to 4×4×4 wavevectors, with the long-ranged forces of the Born charges. A mode's diffusivity sums its couplings to the others by the heat flux, and we gave that sum's delta function a Gaussian's standard deviation of 1.6 meV, which is four spacings of the lower half of the modes. The modes have Bose–Einstein statistics, and the structure is frozen at every temperature. Anharmonicity, the long free paths of sound waves, any electrons' heat and a film's interfaces are left out.", "known_error": "It usually reads low, and it failed its check on films. For about 55 bulk oxide glasses at room temperature, it gave a median 0.8 of the measured value, and 0.65 to 1.1 for eight in ten. About a quarter of those were measured as diffusivities, which we multiplied by our own heat capacities. For 19 oxide and nitride films the median was 0.8 too, but that range was 0.5 to 1.6, and it predicted the changes between one laboratory's films no better than assuming none. In–Zn and In–Ga–Zn oxides read 0.45 to 0.75, and no oxide of Hf or Zr could be checked. Other temperatures are nearly unchecked, and the cold values can be much lower still, as Si₃N₄'s was at 100 K.", "at_300_k_w_per_m_k": 0.818, "along_x_y_and_z_at_300_k_w_per_m_k": [0.878, 0.701, 0.876], "by_temperature_w_per_m_k": {"100 K": 0.416, "150 K": 0.566, "200 K": 0.674, "250 K": 0.755, "300 K": 0.818, "400 K": 0.91, "500 K": 0.971, "600 K": 1.01}}, "dielectric_response": {"method": "Perturbation theory in r²SCAN+rVV10 by our DFT code, on a shifted 2×2×2 mesh, with the ions' part from the harmonic modes at Γ. One soft mode can dominate that part in a cell.", "known_error": "These weren't themselves checked against measurements. In 356 oxide cells both constants were a median 2% above those of a method in VASP, whose static constant erred by about 25% against measured oxides. That one was 1.6 to 1.8 times too high for five of nine films with much La or Zr, and only 0.4 to 0.6 of the four highest measured constants, those of Nb₂O₅, SrTa₂O₆, LaLuO₃ and a bismuth borate.", "electronic_dielectric_constant": 2.21, "static_dielectric_constant": 3.97, "mean_born_charges_e": {"B": 2.35, "O": -1.57, "P": 3.5, "Si": 3.26}}, "run_times": ["r²SCAN+rVV10 relaxation, perturbation theory with a field and Allen–Feldman sums in our DFT code (104 atoms): 562 s on 16 vCPUs (AMD EPYC)."]}